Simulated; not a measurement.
{"material": "Pm-3m MgAg(111) on P6/mmm FeSn(0001)", "family": "joints between two conductors", "design": {"substrate": "FeSn", "film": "MgAg", "fit": 1}, "method": "One abrupt interface between two stoichiometric slabs in vacuum, at 0 K, with the film strained to the substrate. Indices are on the axes of each space group's standard setting. Each crystal was relaxed beforehand in r²SCAN+rVV10 in VASP. The learned potential PET-MAD ranked its faces and endings, and with D3 chose the arrangement, and but for magnetic metals and some other magnets set the film's thinning and inner displacements and each slab's far face, which DFT holds as they are. r²SCAN+rVV10 in our DFT code (PAW, 480 eV, dipole correction) relaxed up to 6 Å on each side of the interface, and the same atoms of each slab alone, for up to three pairs of endings. The values are those of the pair with the highest work of separation less the cost of its two cuts, which is the potential's less what the bare slabs gain in DFT.", "check_against_measurements": {"summary": "The works were compared with published values for 30 pairs. The 6 pairs of solid elements, whose values rest on estimated surface energies, were 0.27 J/m² off (root mean square), but the 24 of a metal on a carbide, nitride or boride, mostly measured as liquid drops and then raised by 28% (the median by which the solid metals' calculated surface energies exceed their liquids' measured surface tensions), were 1.3 J/m² too high on average, and their differences hardly beat predicting none (1.15 against 1.26 J/m²). The work functions of 41 faces, nearly all of elements, were 0.31 eV off, and 0.11 eV too low on average. Works between other compounds, and the distance, are unchecked. About a fifth of the library was added after this comparison: most of its magnets, ordered alloys and semimetals, every crystal of over 24 atoms, and those with Pr, Nd or a noble gas.", "properties": {"work of separation": {"bar": "missed, with an error in a change of 1.18 J/m², against a bar of 0.45 and 1.44 for predicting no change", "least_change_taken_as_resolved": "1.45 J/m²"}, "contact potential": {"bar": "missed, with an error in a change of 0.41 eV, against a bar of 0.30 and 0.82 for predicting no change", "least_change_taken_as_resolved": "0.45 eV"}}}, "warnings": ["r²SCAN often makes a magnetic metal's moments too large, as it may FeSn's.", "Nothing tests how far the two crystals would react in time, or whether this interface could be grown. Other faces, endings or oxygen contents can give very different values."], "substrate": {"formula": "FeSn", "space_group": "P6/mmm", "lattice_lengths_A": [5.29, 5.29, 4.48], "face": "(0001)", "cells_in_the_ending": 1, "outer_planes_before_relaxing": "Fe₃Sn, Sn₂ at 2.2 Å", "on_the_relaxed_bare_face": "each element's outermost atom lies at a depth of 0.0 Å for Sn and 0.4 Å for Fe", "bare_work_function_eV": 4.82}, "film": {"formula": "MgAg", "space_group": "Pm-3m", "lattice_lengths_A": [3.286, 3.286, 3.286], "face": "(111)", "cells_in_the_ending": 1, "outer_planes_before_relaxing": "Ag, Mg at 0.9 Å, Ag at 1.9 Å, Mg at 2.8 Å", "on_the_relaxed_bare_face": "each element's outermost atom lies at a depth of 0.0 Å for Ag and 0.7 Å for Mg", "note": "The lattice lengths are the unstrained crystal's, and the bare levels the strained film's.", "bare_work_function_eV": 3.89}, "fit": "4 cells of MgAg(111) on 3 of FeSn(0001), with [1-10] along [1-100], in 72.7 Å² and 110 atoms; the film is strained by −1.4% and −1.4% in the plane and +0.9% along its normal", "values": {"work_of_separation_J_per_m2": 2.2, "shortest_distance_across_A": 2.66, "contact_potential_eV": -0.92}, "standard_errors": {}, "definitions": {"work_of_separation_J_per_m2": "The energy to part the interface into two relaxed slabs, with the film still strained.", "shortest_distance_across_A": "The shortest distance between an atom of the substrate and one of the film.", "contact_potential_eV": "The film's work function less the substrate's, on the bare faces that join."}, "search": ["the learned potential PET-MAD, with D3's dispersion, relaxed 48 placings of 6 pairs of endings, and has a work of separation of 2.69 J/m² for this one", "FeSn ends, before relaxing and in one cell of its face, in Fe₃Sn, Sn₂ at 2.2 Å", "MgAg ends, before relaxing and in one cell of its face, in Ag, Mg at 0.9 Å, Ag at 1.9 Å, Mg at 2.8 Å", "the potential has no spin, and was given Cr in place of Fe", "in the search, magnetic FeSn kept its bulk's structure throughout"], "other_endings": ["in the same DFT with MgAg ending in Mg, Ag at 0.9 Å, Mg at 1.9 Å, Ag at 2.8 Å, which ranks 0.23 J/m² behind: contact potential −1.43 eV and work of separation 1.96 J/m², with a bare work function of 3.39 eV for MgAg and Mg–Fe nearest across (its joined cell's furthest atom, of Ag, moved 0.44 Å)", "in the same DFT with FeSn ending in Sn, Fe₃Sn at 2.2 Å (the cut goes through a plane of Sn₂, and leaves it partly filled, with Sn) and MgAg ending in Mg, Ag at 0.9 Å, Mg at 1.9 Å, Ag at 2.8 Å, which ranks 0.48 J/m² behind: contact potential −1.31 eV and work of separation 1.93 J/m², with a bare work function of 4.70 eV for FeSn, a bare work function of 3.39 eV for MgAg and Mg–Fe nearest across (its joined cell's furthest atom, of Mg, moved 1.69 Å; less sure, for a rearranged joined cell and the start of a reaction or of mixing)"], "bonding": "shortest distance across 2.66 Å (Ag–Fe, the film's atom first); contacts within 1.17 times their covalent radii and 0.7 Å of both atoms' shortest: Ag–Fe 12.4 per nm² at 2.66–2.69 Å, Ag–Sn 4.1 per nm² at 2.79 Å, Mg–Fe 12.4 per nm² at 2.95–3.13 Å, Mg–Sn 4.1 per nm² at 3.11–3.12 Å", "magnetism": ["bulk FeSn is ferromagnetic, with 2.5 µB on Fe and 2.4 µB for each formula unit, which came lowest from 10 collinear starts in VASP's r²SCAN before it was relaxed, by 7 meV for each magnetic atom; longer and non-collinear orders weren't tried, and the real crystal's may differ", "in our DFT code's spheres, which differ from VASP's, its magnetic atoms nearest the interface have 2.7 to 2.8 µB on Fe, against 2.8 to 2.9 µB on Fe at the bare face; inside the slab they have 2.6 µB on Fe", "with spins started as in the bulk, the joined cell has 65.6 µB, and its parts 65.5"], "moments_of_the_structures_atoms_bohr_magnetons": [-0.04, -0.04, 2.61, 2.61, 2.62, -0.09, -0.06, -0.06, 2.57, 2.56, 2.57, -0.1, -0.06, -0.06, 2.76, 2.75, 2.74, -0.08, -0.04, -0.04, 2.61, 2.61, 2.62, -0.09, -0.06, -0.06, 2.56, 2.57, 2.57, -0.1, -0.06, -0.06, 2.75, 2.76, 2.76, -0.08, -0.04, -0.04, 2.61, 2.61, 2.61, -0.09, -0.05, -0.05, 2.57, 2.57, 2.57, -0.1, -0.06, -0.06, 2.77, 2.77, 2.75, -0.08, 0.0, 0.0, 0.0, 0.0, -0.0, 0.0, 0.0, 0.0, 0.0, -0.0, -0.0, 0.0, -0.03, -0.0, 0.0, 0.0, -0.0, 0.0, 0.0, 0.0, 0.0, 0.0, 0.0, -0.0, -0.0, -0.0, -0.01, -0.0, 0.0, 0.0, 0.0, 0.0, 0.0, 0.0, -0.0, 0.0, 0.0, 0.0, -0.0, 0.0, -0.01, 0.0, 0.0, 0.0, 0.0, 0.0, -0.0, 0.0, 0.0, 0.0, 0.0, 0.0, -0.0, 0.0, -0.01, -0.0], "structure": {"cell_A": [[0.0, 9.163, 0.0], [-7.935, -4.581, 0.0], [0.0, 0.0, 40.32]], "symbols": "Sn Sn Fe Fe Fe Sn Sn Sn Fe Fe Fe Sn Sn Sn Fe Fe Fe Sn Sn Sn Fe Fe Fe Sn Sn Sn Fe Fe Fe Sn Sn Sn Fe Fe Fe Sn Sn Sn Fe Fe Fe Sn Sn Sn Fe Fe Fe Sn Sn Sn Fe Fe Fe Sn Mg Ag Mg Ag Mg Ag Mg Ag Mg Ag Mg Ag Mg Ag Mg Ag Mg Ag Mg Ag Mg Ag Mg Ag Mg Ag Mg Ag Mg Ag Mg Ag Mg Ag Mg Ag Mg Ag Mg Ag Mg Ag Mg Ag Mg Ag Mg Ag Mg Ag Mg Ag Mg Ag Mg Ag", "substrate_atoms": 54, "positions_from_the_learned_potential_A": [[-5.29, 3.05, 7.43], [-2.64, 1.53, 7.43], [-6.61, 2.29, 9.67], [-2.64, 0.0, 9.67], [-3.97, 2.29, 9.67], [-5.29, 0.0, 9.67], [-5.29, 3.05, 11.91], [-2.64, 1.53, 11.91], [-6.61, 2.29, 14.15], [-2.64, 0.0, 14.15], [-3.97, 2.29, 14.15], [-5.29, 0.0, 14.15], [-5.29, 3.05, 16.39], [-2.64, 1.53, 16.39], [-6.61, 2.29, 18.63], [-2.64, 0.0, 18.63], [-3.97, 2.29, 18.63], [-5.29, 0.0, 18.63], [-0.0, 3.05, 7.43], [-5.29, -3.05, 7.43], [-1.32, 2.29, 9.67], [-5.29, 4.58, 9.67], [-6.61, -2.29, 9.67], [0.0, 0.0, 9.67], [-0.0, 3.05, 11.91], [-5.29, -3.05, 11.91], [-1.32, 2.29, 14.15], [-5.29, 4.58, 14.15], [-6.61, -2.29, 14.15], [0.0, 0.0, 14.15], [-0.0, 3.05, 16.39], [-5.29, -3.05, 16.39], [-1.32, 2.29, 18.63], [-5.29, 4.58, 18.63], [-6.61, -2.29, 18.63], [0.0, 0.0, 18.63], [-2.64, 7.64, 7.43], [-0.0, 6.11, 7.43], [-3.97, 6.87, 9.67], [-0.0, 4.58, 9.67], [-1.32, 6.87, 9.67], [-2.64, 4.58, 9.67], [-2.64, 7.64, 11.91], [-0.0, 6.11, 11.91], [-3.97, 6.87, 14.15], [-0.0, 4.58, 14.15], [-1.32, 6.87, 14.15], [-2.64, 4.58, 14.15], [-2.64, 7.64, 16.39], [-0.0, 6.11, 16.39], [-3.97, 6.87, 18.63], [-0.0, 4.58, 18.63], [-1.32, 6.87, 18.63], [-2.64, 4.58, 18.63], [-2.63, 1.52, 32.89], [-1.31, 8.39, 31.9], [-3.96, -0.77, 31.05], [-2.63, 1.52, 30.06], [-1.31, 8.39, 29.1], [-3.96, -0.77, 28.18], [-2.63, 1.52, 27.23], [-1.31, 8.39, 26.28], [-3.95, -0.76, 25.32], [-2.63, 1.52, 24.28], [-1.3, 8.38, 23.53], [-3.96, -0.74, 22.44], [-2.63, 1.53, 21.19], [-1.37, 8.35, 20.91], [-2.63, 6.1, 32.89], [-1.31, 3.81, 31.9], [-3.96, 3.81, 31.05], [-2.63, 6.1, 30.06], [-1.31, 3.81, 29.1], [-3.96, 3.81, 28.18], [-2.63, 6.1, 27.23], [-1.31, 3.81, 26.28], [-3.95, 3.8, 25.32], [-2.65, 6.11, 24.35], [-1.31, 3.83, 23.53], [-3.94, 3.81, 22.45], [-2.66, 6.1, 21.36], [-1.24, 3.8, 20.91], [-6.6, -0.77, 32.89], [-5.28, 6.1, 31.9], [-7.93, -3.06, 31.05], [-6.6, -0.77, 30.06], [-5.28, 6.1, 29.1], [-7.93, -3.06, 28.18], [-6.6, -0.77, 27.23], [-5.28, 6.1, 26.28], [-7.93, -3.06, 25.32], [-6.61, -0.77, 24.37], [-5.29, -3.05, 23.5], [-0.02, 1.51, 22.44], [-6.59, -0.78, 21.37], [-5.29, 6.1, 20.86], [-6.6, 3.81, 32.89], [-5.28, 1.52, 31.9], [-7.93, 1.52, 31.05], [-6.6, 3.81, 30.06], [-5.28, 1.52, 29.1], [-7.93, 1.52, 28.18], [-6.6, 3.81, 27.23], [-5.28, 1.52, 26.28], [-7.93, 1.53, 25.31], [-6.59, 3.82, 24.36], [-5.3, 1.52, 23.53], [-7.92, 1.52, 22.37], [-6.6, 3.84, 21.36], [-5.29, 1.6, 20.91]], "relaxed_positions_A": [[-5.29, 3.05, 7.43], [-2.64, 1.53, 7.43], [-6.61, 2.29, 9.67], [-2.64, 0.0, 9.67], [-3.97, 2.29, 9.67], [-5.29, 0.0, 9.67], [-5.29, 3.05, 11.91], [-2.64, 1.53, 11.91], [-6.61, 2.29, 14.15], [-2.64, 0.0, 14.15], [-3.97, 2.29, 14.15], [-5.29, 0.0, 14.15], [-5.3, 3.05, 16.4], [-2.64, 1.53, 16.38], [-6.62, 2.3, 18.65], [-2.64, 0.03, 18.64], [-3.94, 2.27, 18.63], [-5.28, -0.02, 18.62], [0.0, 3.05, 7.43], [-5.29, -3.05, 7.43], [-1.32, 2.29, 9.67], [-5.29, 4.58, 9.67], [-6.61, -2.29, 9.67], [0.0, 0.0, 9.67], [0.0, 3.05, 11.91], [-5.29, -3.05, 11.91], [-1.32, 2.29, 14.15], [-5.29, 4.58, 14.15], [-6.61, -2.29, 14.15], [0.0, 0.0, 14.15], [0.0, 3.06, 16.4], [-5.29, -3.06, 16.41], [-1.35, 2.27, 18.64], [-5.3, 4.54, 18.67], [-6.63, -2.26, 18.66], [0.01, 0.01, 18.62], [-2.64, 7.64, 7.43], [0.0, 6.11, 7.43], [-3.97, 6.87, 9.67], [0.0, 4.58, 9.67], [-1.32, 6.87, 9.67], [-2.64, 4.58, 9.67], [-2.64, 7.64, 11.91], [0.0, 6.11, 11.91], [-3.97, 6.87, 14.15], [0.0, 4.58, 14.15], [-1.32, 6.87, 14.15], [-2.64, 4.58, 14.15], [-2.64, 7.63, 16.4], [0.0, 6.11, 16.41], [-3.93, 6.88, 18.67], [0.02, 4.58, 18.65], [-1.33, 6.85, 18.64], [-2.67, 4.58, 18.62], [-2.63, 1.54, 32.92], [-1.31, 8.41, 31.92], [-3.95, -0.76, 31.07], [-2.63, 1.53, 30.08], [-1.31, 8.4, 29.12], [-3.95, -0.76, 28.2], [-2.63, 1.53, 27.25], [-1.31, 8.41, 26.3], [-3.95, -0.75, 25.33], [-2.63, 1.53, 24.3], [-1.29, 8.39, 23.52], [-3.94, -0.75, 22.43], [-2.64, 1.52, 21.18], [-1.41, 8.32, 20.86], [-2.63, 6.12, 32.92], [-1.31, 3.83, 31.92], [-3.95, 3.82, 31.07], [-2.63, 6.12, 30.08], [-1.31, 3.82, 29.12], [-3.95, 3.82, 28.2], [-2.63, 6.11, 27.25], [-1.31, 3.82, 26.3], [-3.95, 3.82, 25.33], [-2.64, 6.12, 24.36], [-1.31, 3.84, 23.52], [-3.96, 3.79, 22.44], [-2.67, 6.06, 21.36], [-1.21, 3.77, 20.86], [-6.6, -0.75, 32.92], [-5.27, 6.12, 31.92], [-7.92, -3.05, 31.07], [-6.6, -0.76, 30.08], [-5.27, 6.11, 29.12], [-7.92, -3.05, 28.2], [-6.6, -0.76, 27.25], [-5.28, 6.11, 26.3], [-7.93, -3.05, 25.33], [-6.6, -0.77, 24.37], [-5.28, -3.05, 23.5], [-0.02, 1.53, 22.44], [-6.56, -0.76, 21.36], [-5.3, 6.1, 20.83], [-6.6, 3.83, 32.92], [-5.27, 1.53, 31.92], [-7.92, 1.53, 31.07], [-6.6, 3.82, 30.08], [-5.27, 1.53, 29.12], [-7.92, 1.53, 28.2], [-6.6, 3.82, 27.25], [-5.28, 1.53, 26.3], [-7.92, 1.53, 25.31], [-6.59, 3.83, 24.37], [-5.29, 1.52, 23.52], [-7.93, 1.52, 22.35], [-6.63, 3.85, 21.36], [-5.29, 1.64, 20.86]], "largest_force_eV_per_A": 0.07}, "notes_on_the_results": {"warnings": ["Real FeSn is an antiferromagnet, whose ferromagnetic layers alternate in direction."]}, "run_times": ["structure search with the learned potential PET-MAD and D3 (110 atoms): 128 s on 16 vCPUs (AMD EPYC).", "r²SCAN+rVV10 relaxation of a slab in our DFT code, 7 runs (54 to 110 atoms): 45 to 577 s each on 16 vCPUs (AMD EPYC).", "r²SCAN+rVV10 single point of a slab in our DFT code, 3 runs (110 atoms): 221 to 539 s each on 60 vCPUs (AMD EPYC).", "r²SCAN+rVV10 single point of a slab in our DFT code, 4 runs (54 to 56 atoms): 67 to 515 s each on 16 vCPUs (AMD EPYC, Intel Xeon)."]}